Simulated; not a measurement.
{"formula": "MgTi2O5", "space_group": "Cmcm", "property": "the elastic constants, and the bulk, shear and Young's moduli", "method": {"name": "small strains, starting from the crystal as relaxed in LAK", "program": "VASP 6.6.1", "run_in": "LAK", "as_run": ["VASP strained the relaxed crystal, in LAK."], "in_general": "The cell is strained slightly along each independent direction, its atoms are relaxed, and the elastic constants are read from the stresses, in the ground state's own method and magnetic order. The moduli are Hill's means for a dense polycrystal at 0 K. They say how a perfect crystal gives at first, and nothing of when it yields or breaks. Our DFT code, VASP or ABINIT gives the forces and stresses, and our own scripts fit the constants to them. Outside our DFT code they also relax the atoms, and they correct VASP's stress for its cutoff.", "caveats": ["Real samples have Mg and Ti partly exchanged. This is the fully ordered structure."]}, "notes": ["VASP strained the relaxed crystal, in LAK."], "structure": {"cell": {"a": 3.74, "b": 9.774, "c": 10.075}, "sites": [["Mg", "4c", 0, 0.1945, 0.25], ["Ti", "8f", 0, 0.1326, 0.5682], ["O", "4c", 0, 0.7815, 0.25], ["O", "8f", 0, 0.0463, 0.1131], ["O", "8f", 0, 0.3131, 0.0633]], "relaxed_in": "LAK", "starting_structure": "a calculated one from the Materials Project"}, "values": {"bulk_modulus_in_GPa": 177, "shear_modulus_in_GPa": 80, "Young's_modulus_in_GPa": 208}, "notes_on_the_results": {"notes": ["Elastic constants in GPa (atoms relaxed under strains of about 1%, x along a and y in the plane of a and b): C₁₁ = 328, C₁₂ = 156, C₁₃ = 113, C₂₂ = 296, C₂₃ = 92.4, C₃₃ = 266, C₄₄ = 80.1, C₅₅ = 93.1, C₆₆ = 57.1.", "A polycrystal, by Hill's mean: bulk modulus 177 GPa, shear modulus 79.7 GPa, Young's modulus 208 GPa, Poisson's ratio 0.30."]}, "run_times": {"this_calculation": ["The learned potential PET-OMat, finite-difference Hessian to precondition DFT's relaxation, 7 runs (16 atoms): 9 to 13 s each on 4 vCPUs (Intel Xeon), summing to 69 s.", "VASP, LAK relaxation in a fixed cell for the elastic constants, 7 runs (16 atoms, 96 k-points): from 3.8 min (2 steps) to 11 min (4 steps) on 16 vCPUs, summing to 51 min.", "Together these used 14 vCPU-hours."]}}